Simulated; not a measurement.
{"formula": "Ag5(PO4)Te", "space_group": "P4/nmm", "property": "phonon spectrum", "method": {"name": "harmonic phonons by finite displacements in r²SCAN", "program": "The DFT code for the forces and phonopy 4.13 for the interpolation, with our own scripts for the force constants and sums", "known_error": "In our tests of r²SCAN on insulators without moments, the highest optical frequency at Γ, without any longitudinal shift, was typically 1.3% from the measured one (91 crystals) and the entropy at 298 K 1.2% (62), with nine in ten within about 6 and 4%, but one soft polar mode was 30% too low."}, "notes": ["The force constants are from frozen waves at 6 distinct wavevectors, on a superlattice that is at least 13 Å across.", "The LO–TO splitting is from Born charges and ε∞ found by perturbation theory with r²SCAN.", "The optical frequencies at Γ are without the shift of the longitudinal modes.", "The sums over the modes are given whether or not the crystal survives to each temperature, and leave out anharmonicity and thermal expansion.", "An instability between the calculated wavevectors could be missed, as could a weak one to a uniform strain.", "The Debye temperature is that of a Debye spectrum with the same mean frequency, and can lie far from the usual one, which rests on the sound waves.", "The dispersion's lines are in the reciprocal axes of the conventional cell, and run from Γ up to the wave that doubles the primitive cell. A point with * is interpolated, which is least sure for the lowest branches, and can make a real mode imaginary. At ζ = 0 the longitudinal modes have their shift for that direction.", "The values leave out spin–orbit coupling.", "The remaining notes are on the crystal's structure and ground state.", "r²SCAN puts Cu's and Ag's filled d levels too high, so such a compound's gap is typically 0.8 to 1.5 eV too narrow, and can close."], "values": {"has_imaginary_modes": false, "highest_frequency_cm-1": 1017, "optical_frequencies_at_gamma_cm-1": [30, 41, 41, 41, 42, 45, 45, 53, 53, 56, 58, 59, 59, 68, 68, 78, 78, 83, 83, 86, 88, 88, 89, 103, 103, 106, 125, 156, 156, 157, 157, 164, 165, 168, 168, 178, 178, 182, 202, 210, 213, 213, 237, 237, 289, 400, 424, 439, 474, 517, 529, 545, 545, 551, 551, 901, 907, 942, 969, 969, 972, 972, 987], "highest_longitudinal_frequency_at_gamma_cm-1": 1017, "frequencies_at_zone_boundary_cm-1": {"A": [29, 29, 35, 35, 43, 43, 45, 45, 51, 51, 52, 52, 52, 52, 61, 61, 63, 63, 68, 68, 75, 75, 95, 95, 101, 101, 110, 110, 121, 121, 128, 128, 156, 156, 160, 160, 169, 169, 182, 182, 182, 182, 214, 214, 256, 256, 256, 256, 411, 411, 458, 458, 522, 522, 540, 540, 562, 562, 904, 904, 952, 952, 962, 962, 998, 998], "R": [32, 32, 39, 39, 39, 39, 47, 47, 49, 49, 52, 52, 58, 58, 60, 60, 69, 69, 69, 69, 86, 86, 87, 87, 100, 100, 103, 103, 116, 116, 152, 152, 155, 155, 162, 162, 171, 171, 174, 174, 206, 206, 213, 213, 228, 228, 262, 262, 411, 411, 456, 456, 524, 524, 548, 548, 552, 552, 904, 904, 955, 955, 971, 971, 990, 990], "M": [33, 33, 34, 34, 43, 43, 44, 44, 51, 51, 54, 54, 58, 58, 60, 60, 61, 61, 76, 76, 91, 91, 95, 95, 97, 97, 108, 108, 121, 121, 127, 127, 137, 137, 161, 161, 168, 168, 183, 183, 188, 188, 215, 215, 257, 257, 266, 266, 410, 410, 459, 459, 522, 522, 540, 540, 564, 564, 904, 904, 952, 952, 964, 964, 1010, 1010], "Z": [33, 33, 37, 41, 41, 42, 42, 44, 44, 54, 54, 56, 56, 56, 59, 61, 66, 67, 68, 68, 82, 85, 89, 89, 101, 101, 106, 107, 108, 123, 140, 140, 154, 158, 158, 167, 172, 172, 178, 178, 178, 201, 215, 215, 243, 243, 249, 290, 399, 423, 439, 473, 517, 541, 545, 545, 551, 551, 901, 907, 943, 970, 970, 972, 972, 1016], "X": [36, 36, 36, 36, 48, 48, 49, 49, 50, 50, 53, 53, 58, 58, 59, 59, 66, 66, 68, 68, 78, 78, 85, 85, 101, 101, 104, 104, 116, 116, 155, 155, 155, 155, 165, 165, 169, 169, 173, 173, 203, 203, 211, 211, 235, 235, 261, 261, 411, 411, 456, 456, 523, 523, 549, 549, 554, 554, 904, 904, 955, 955, 970, 970, 995, 995]}, "dispersion_cm-1": {"(ζ, 0, 0)": {"ζ = 0": [0, 0, 0, 30, 41, 41, 42, 42, 45, 45, 53, 53, 56, 58, 59, 67, 68, 68, 78, 78, 83, 83, 86, 88, 88, 89, 103, 103, 106, 125, 156, 156, 157, 157, 164, 165, 168, 178, 178, 182, 189, 202, 210, 213, 224, 237, 237, 289, 400, 424, 439, 474, 517, 529, 545, 551, 551, 554, 901, 907, 942, 969, 972, 972, 987, 991], "ζ = 1/4*": [22, 23, 34, 38, 40, 41, 46, 47, 48, 50, 53, 54, 54, 57, 60, 61, 65, 68, 71, 73, 79, 84, 84, 86, 97, 98, 102, 104, 109, 123, 153, 155, 156, 157, 162, 166, 168, 174, 175, 176, 194, 202, 208, 228, 229, 233, 237, 282, 403, 420, 444, 468, 519, 527, 546, 550, 553, 555, 902, 906, 946, 966, 969, 972, 991, 993], "ζ = 1/2": [36, 36, 36, 36, 48, 48, 49, 49, 50, 50, 53, 53, 58, 58, 59, 59, 66, 66, 68, 68, 78, 78, 85, 85, 101, 101, 104, 104, 116, 116, 155, 155, 155, 155, 165, 165, 169, 169, 173, 173, 203, 203, 211, 211, 235, 235, 261, 261, 411, 411, 456, 456, 523, 523, 549, 549, 554, 554, 904, 904, 955, 955, 970, 970, 995, 995]}, "(ζ, ζ, 0)": {"ζ = 0": [0, 0, 0, 30, 41, 41, 42, 42, 45, 45, 53, 53, 56, 58, 59, 67, 68, 68, 78, 78, 83, 83, 86, 88, 88, 89, 103, 103, 106, 125, 156, 156, 157, 157, 164, 165, 168, 178, 178, 182, 189, 202, 210, 213, 224, 237, 237, 289, 400, 424, 439, 474, 517, 529, 545, 551, 551, 554, 901, 907, 942, 969, 972, 972, 987, 991], "ζ = 1/4*": [21, 31, 35, 39, 40, 47, 48, 49, 49, 49, 54, 54, 57, 57, 59, 60, 64, 67, 67, 69, 82, 85, 88, 90, 100, 101, 101, 102, 114, 126, 141, 145, 150, 152, 161, 162, 162, 172, 181, 190, 194, 202, 208, 213, 238, 246, 246, 277, 405, 417, 448, 466, 519, 525, 542, 546, 558, 559, 902, 905, 947, 962, 966, 968, 998, 1000], "ζ = 1/2": [33, 33, 34, 34, 43, 43, 44, 44, 51, 51, 54, 54, 58, 58, 60, 60, 61, 61, 76, 76, 91, 91, 95, 95, 97, 97, 108, 108, 121, 121, 127, 127, 137, 137, 161, 161, 168, 168, 183, 183, 188, 188, 215, 215, 257, 257, 266, 266, 410, 410, 459, 459, 522, 522, 540, 540, 564, 564, 904, 904, 952, 952, 964, 964, 1010, 1010]}, "(0, 0, ζ)": {"ζ = 0": [0, 0, 0, 30, 41, 41, 41, 42, 45, 45, 53, 53, 56, 58, 59, 59, 68, 78, 78, 78, 83, 83, 86, 88, 88, 89, 103, 103, 106, 125, 156, 156, 157, 157, 165, 165, 168, 168, 178, 178, 182, 202, 213, 213, 237, 237, 245, 289, 400, 424, 439, 474, 517, 542, 545, 545, 551, 551, 901, 907, 942, 969, 969, 972, 972, 1017], "ζ = 1/4*": [21, 21, 37, 37, 39, 41, 41, 43, 45, 45, 53, 53, 57, 59, 60, 60, 68, 69, 69, 73, 84, 88, 88, 88, 95, 95, 103, 105, 107, 124, 147, 147, 158, 158, 161, 166, 171, 171, 178, 178, 180, 201, 214, 214, 240, 240, 247, 289, 399, 424, 439, 473, 517, 541, 545, 545, 551, 551, 901, 907, 942, 969, 969, 972, 972, 1017], "ζ = 1/2": [33, 33, 37, 41, 41, 42, 42, 44, 44, 54, 54, 56, 56, 56, 59, 61, 66, 67, 68, 68, 82, 85, 89, 89, 101, 101, 106, 107, 108, 123, 140, 140, 154, 158, 158, 167, 172, 172, 178, 178, 178, 201, 215, 215, 243, 243, 249, 290, 399, 423, 439, 473, 517, 541, 545, 545, 551, 551, 901, 907, 943, 970, 970, 972, 972, 1016]}}, "density_of_states": {"bin_width_cm-1": 100, "percent_of_modes": [39, 24, 10, 0, 6, 9, 0, 0, 0, 11, 1]}, "mean_frequency_cm-1": 274, "mean_frequency_by_element_cm-1": {"Ag": 84, "P": 600, "O": 471, "Te": 111}, "debye_temperature_of_the_mean_frequency_K": 525, "widest_gap_cm-1": 337, "branch_groups": [{"branches": 48, "range_cm-1": [0, 290], "kinetic_energy_percent": {"Ag": 62, "O": 21, "Te": 12}}, {"branches": 2, "range_cm-1": [399, 424], "kinetic_energy_percent": {"O": 99}}, {"branches": 2, "range_cm-1": [439, 474], "kinetic_energy_percent": {"O": 99}}, {"branches": 6, "range_cm-1": [517, 564], "kinetic_energy_percent": {"O": 77, "P": 22}}, {"branches": 2, "range_cm-1": [901, 907], "kinetic_energy_percent": {"O": 100}}, {"branches": 6, "range_cm-1": [942, 1017], "kinetic_energy_percent": {"O": 57, "P": 43}}], "zero_point_energy_meV_per_atom": 50.9, "vibrational_free_energy_meV_per_atom": {"50 K": 50, "100 K": 44, "200 K": 22, "298 K": -9, "600 K": -143, "1000 K": -376}, "vibrational_entropy_J_per_K_mol_atoms": {"50 K": 6.8, "100 K": 15.0, "200 K": 26.5, "298 K": 34.3, "600 K": 49.7, "1000 K": 61.9}, "isochoric_heat_capacity_J_per_K_mol_atoms": {"50 K": 9.3, "100 K": 14.4, "200 K": 18.5, "298 K": 20.6, "600 K": 23.3, "1000 K": 24.3}, "isochoric_specific_heat_at_298_K_J_per_g_K": 0.297, "mean_on_site_force_constant_N_per_m": {"Ag": 61, "P": 885, "O": 290, "Te": 112}, "rms_displacement_along_one_axis_at_298_K_Å": {"Ag": 0.145, "P": 0.099, "O": 0.118, "Te": 0.108}, "rms_displacement_along_one_axis_at_0_K_Å": {"Ag": 0.05, "P": 0.044, "O": 0.062, "Te": 0.04}, "rms_displacement_by_axis_at_298_K_Å": {"Ag": {"c": 0.133, "perpendicular to c": 0.15}, "P": {"c": 0.108, "perpendicular to c": 0.094}, "O": {"c": 0.127, "perpendicular to c": 0.114}, "Te": {"c": 0.105, "perpendicular to c": 0.11}}}, "structure": {"origin_choice": 2, "cell": {"a": 6.986, "c": 7.387}, "sites": [["Ag", "2c", 0.25, 0.25, 0.0347], ["Ag", "8j", 0.0283, 0.0283, 0.2982], ["P", "2a", 0.75, 0.25, 0], ["O", "8i", 0.25, 0.5673, 0.8807], ["Te", "2c", 0.25, 0.25, 0.5112]], "relaxed_in": "r²SCAN", "starting_structure": "a calculated one from the Materials Project"}, "ground_state": {"method": "r²SCAN", "program": "dft", "energy_above_hull_meV_per_atom": 0, "magnetic_order": "none"}, "notes_on_the_results": {"notes": ["The zone's boundary is listed only where a wave doubles the cell. The softest mode there has 88% of its kinetic energy on Ag, and moves the atoms mostly perpendicular to c. Ag moves furthest."]}, "run_times": {"this_property": ["r²SCAN single point, 52 runs: from 30 s (22 atoms, 6×6×6 k-mesh) to 5.6 min (44 atoms, 108 k-points) on 16 vCPUs (AMD EPYC), summing to 2.7 h.", "r²SCAN DFPT permittivity and Born charges with their ground state (22 atoms, 5×5×5 k-mesh, 8×8×8 k-mesh for the density and further k-points of its own for the field's response): 5.2 min on 16 vCPUs (AMD EPYC).", "phonopy, phonon spectrum and thermal properties from given force constants (22 atoms): 5 s on 4 vCPUs (Intel Xeon).", "phonopy, phonon density of states from given force constants (22 atoms): 2 s on 4 vCPUs (Intel Xeon).", "phonopy, phonon dispersion from given force constants (22 atoms): 2 s on 4 vCPUs (Intel Xeon).", "Together these used 44 vCPU-hours."]}}